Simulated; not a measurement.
{"formula": "CuRu3O12", "space_group": "R3c", "property": "magnetic ground state among collinear orders", "method": {"name": "r²SCAN", "program": "dft", "known_error": "On insulators without a U in our tests, it told rightly whether a magnet has a net moment or is an antiferromagnet in 124 of 135, missed measured ordered moments by 0.4 μB on average, and gave an order to 9 of 22 that really have none. Its competing phases and elements may have used one too. Put on one zero, their energies agreed within 0.13 meV per atom in nine of ten, but about one magnetic run in fifty ended in another state."}, "notes": ["The moments are spins alone, and a site's is that within a sphere whose radius is about 0.4 of its atom's shortest bond.", "A label such as O2 counts that element's sites, in the structure's order.", "r²SCAN binds monovalent Cu in oxides too weakly against divalent Cu and the metal, by about 0.1 eV for each Cu atom in our test against measurement. So it makes Cu₂O unstable against CuO and Cu, though the real one is stable."], "caution": "Some of these results are doubtful; see the notes after them.", "structure": {"cell": {"a": 8.558, "c": 27.471}, "sites": [["Cu", "6a", 0, 0, 0], ["Ru", "18b", 0.0222, 0.4043, 0.254], ["O", "18b", 0.1158, 0.2298, 0.5386], ["O", "18b", 0.1399, 0.3739, 0.8983], ["O", "18b", 0.1954, 0.4246, 0.2883], ["O", "18b", 0.235, 0.4459, 0.6226]], "relaxed_in": "r²SCAN", "starting_structure": "a calculated one from the Alexandria database"}, "values": {"magnetic_order": "ferrimagnetic", "kind_of_order_is_decided_in_this_method": false, "net_moment_μB_per_formula_unit": 1.0, "magnetisation_T": 0.04, "site_moments_μB": {"Cu": -0.18, "Ru": 0.15, "O2": 0.05, "O3": 0.06}, "list_of_orders": [{"order": "the ground state's order (spins opposed in all of the Cu–Ru pairs at 3.45 Å and all at 3.54 Å)", "energy_meV_per_magnetic_atom": 0}, {"order": "spins opposed in all of the Cu–Ru pairs at 3.45 Å and 2/3 at 3.54 Å (0.2 μB on only 2/3 of the Ru)", "energy_meV_per_magnetic_atom": 2.4}, {"order": "no moments", "energy_meV_per_magnetic_atom": 25}]}, "ground_state": {"method": "r²SCAN", "program": "dft", "energy_above_hull_meV_per_atom": 103}, "notes_on_the_results": {"notes": ["By their coarse meshes of k-points, the list's energies can be several meV off.", "The magnetic order is undecided, since the lowest states are too close to rank with confidence. One of them has opposed spins and no net moment, and the values are for another. Spins are opposed in all of the Cu–Ru pairs at 3.45 Å and in all at 3.54 Å. The pairs that O bridges at over 140° are Cu–O–Ru at 3.54 Å (140°), all opposed.", "This is the lowest state found from 34 collinear starts. The list's distances and energies, per Cu or Ru atom, are from rougher runs with fewer k-points, on the structure relaxed from parallel spins. Some spins of a parallel start turned over by themselves, so there is no relaxed parallel state to compare with.", "In r²SCAN, a gap as narrow as this crystal's is often half the real one, or less."]}}